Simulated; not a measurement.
{"formula": "AuSiF6", "space_group": "P-1", "property": "dielectric response", "method": {"name": "r²SCAN finite displacements for the vibrations and the Born charges, by forces and Berry phases, and HSE06 perturbation theory for the electronic permittivity, at 0 K, in its magnetic order", "program": "dft", "known_error": "In our tests of this method on magnetic insulators in which HSE06 gave a value, most of them with a U, the electronic permittivity was typically 5% from the measured one (12 crystals, whose mean errors reached 10%), and the static one typically 7% (15, many measured at room temperature, whose mean errors reached 21%), but no tested crystal was made of layers or chains or had a moment on a 4d or 5d metal."}, "notes": ["Perturbation theory here doesn't take r²SCAN with spin, so the electronic permittivity is HSE06's, on the same structure.", "The indices and the reflectance, at normal incidence, hold well below the gap and above the vibrations, and the polarisability is by Clausius and Mossotti's relation. A single permittivity is a mean over directions, and the single index and the reflectance follow from the mean electronic permittivity. The principal indices are listed lowest first, and the birefringence is their spread.", "Tensors have x along a and y in the plane of a and b, and a Born tensor is that of the atom at its site's listed position, with a row for each direction of the field. An element's sites are numbered in the structure's order.", "The listed frequencies are harmonic, at Γ and transverse, with each degenerate set given once. Stability away from Γ wasn't calculated.", "The values leave out spin–orbit coupling.", "The remaining notes are on the crystal's structure and ground state.", "With spin–orbit coupling a gap in r²SCAN is usually too narrow, so it needn't be nearer the real one than the gap without.", "r²SCAN can choose the wrong magnetic order, or give one to a crystal that really has none."], "caution": "The crystal's structure or ground state is in some doubt; see the notes after the results.", "values": {"static_permittivity": 5.55, "electronic_permittivity": 2.37, "ionic_permittivity": 3.18, "refractive_index": 1.54, "principal_refractive_indices": [1.443, 1.578, 1.594], "birefringence": 0.151, "reflectance_below_the_gap": 0.045, "electronic_polarisability_Å3_per_formula_unit": 7.56, "static_permittivity_tensor": [[6.15, -0.66, 0.19], [-0.66, 4.27, 0.96], [0.19, 0.96, 6.22]], "electronic_permittivity_tensor": [[2.5, 0.1, -0.08], [0.1, 2.21, 0.16], [-0.08, 0.16, 2.41]], "born_charges_e": [{"site": "Au", "mean": 2.33, "tensor": [[2.64, 0.45, -0.2], [0.26, 2.0, 0.42], [-0.26, 0.41, 2.34]]}, {"site": "Si", "mean": 3.94, "tensor": [[4.2, -1.18, 0.09], [0.6, 3.22, 0.6], [0.28, 0.51, 4.4]]}, {"site": "F1", "mean": -1.04, "tensor": [[-1.24, -0.09, -0.66], [-0.37, -0.7, -0.36], [-0.66, -0.21, -1.19]]}, {"site": "F2", "mean": -1.05, "tensor": [[-1.21, 0.44, 0.55], [0.16, -0.81, -0.34], [0.52, -0.45, -1.14]]}, {"site": "F3", "mean": -1.04, "tensor": [[-0.97, 0.01, 0.16], [-0.22, -1.1, 0.19], [0.12, 0.19, -1.04]]}], "infrared_active_frequencies_cm-1": [101, 155, 186, 238, 274, 352, 442, 484, 511, 595, 603, 854], "permittivity_that_each_adds": [0.56, 0.66, 0.39, 0.01, 0.12, 0.18, 0.11, 0.09, 0.09, 0.47, 0.36, 0.12], "other_optical_frequencies_cm-1": [72, 139, 210, 357, 402, 406, 423, 520, 687], "highest_polar_longitudinal_frequency_cm-1": 923}, "structure": {"cell": {"a": 4.813, "b": 5.432, "c": 5.123, "alpha": 66.88, "beta": 89.76, "gamma": 58.04}, "sites": [["Au", "1a", 0, 0, 0], ["Si", "1f", 0.5, 0, 0.5], ["F", "2i", 0.1296, 0.1753, 0.2501], ["F", "2i", 0.2623, 0.1602, 0.7162], ["F", "2i", 0.4837, 0.3345, 0.3256]], "relaxed_in": "r²SCAN", "starting_structure": "a guess, made by putting other elements into a known structure and scaling its cell"}, "ground_state": {"method": "r²SCAN", "program": "dft", "energy_above_hull_meV_per_atom": 54, "magnetic_order": "antiferromagnetic"}, "notes_on_the_results": {"notes": ["Light that passes straight through the layers has indices of 1.572 and 1.586, which differ by 0.014.", "For a field straight across the layers the static permittivity is 3.89. Of the 3.18 that the ions add to the mean permittivity, 0.66 comes from the vibration at 155 cm⁻¹ (kinetic energy 61% F and 34% Au), 0.56 from that at 101 cm⁻¹ (48% F, 42% Au and 11% Si) and 0.47 from that at 595 cm⁻¹ (53% F and 47% Si). The polar vibrations' mean frequency, weighted by what each adds and taken over inverse squares, is 177 cm⁻¹.", "The lowest optical vibration's kinetic energy is 100% F, and the highest one's 58% Si and 42% F.", "The structure's symmetry forbids piezoelectricity.", "For comparison, the crystal was relaxed again and calculated wholly in PBEsol, with a U of 2.5 eV on Au. Its volume there is 2.8% larger. Its gap on the k-mesh is then 1.66 eV. That gives a mean electronic permittivity of 2.69 and a static one of 5.98, with the lowest vibration at 65 cm⁻¹. That relaxation, and any run in PBEsol with phonons or Berry phases, count in this record's times, but not in its values.", "The remaining notes are on the crystal's structure and ground state.", "The crystal's relaxation moved far from the starting structure.", "Without a U, the gap in r²SCAN of a compound with moments on an open d shell can be several times too narrow."]}, "run_times": {"this_property": ["r²SCAN finite-difference Γ-point phonons with their ground state (16 atoms, 90 k-points, spin-polarised): 6.0 min on 16 vCPUs (Intel Xeon).", "r²SCAN single point with Berry-phase polarisation, 25 runs (16 atoms, 144 k-points, spin-polarised): 18 to 45 s each on 16 vCPUs (Intel Xeon), summing to 13 min.", "HSE06 single point (16 atoms, 24 k-points, spin-polarised): 28 s on 16 vCPUs (Intel Xeon).", "HSE06 DFPT permittivity and Born charges with their ground state (16 atoms, 24 k-points, further k-points of its own for the field's response, spin-polarised): 13 min on 16 vCPUs (Intel Xeon).", "PBEsol+U single point, 4 runs (16 atoms, spin-polarised): from 10 s (32 k-points, light settings) to 16 s (60 k-points) on 4 vCPUs (Intel Xeon), summing to 51 s.", "PBEsol+U search for the lowest filling of the orbitals, 2 runs (16 atoms, 18 k-points, spin-polarised, light settings): 6 to 10 s each on 4 vCPUs (Intel Xeon).", "PBEsol+U relaxation, 2 runs (16 atoms, spin-polarised): 20 s (60 k-points, 11 steps) and 27 s (196 k-points, 2 steps) on 16 vCPUs (Intel Xeon).", "PBEsol+U single point with band energies, 2 runs (16 atoms, 196 k-points, spin-polarised): 17 s (bands at 30 k-points) and 33 s (bands at 134 k-points) on 16 vCPUs (Intel Xeon).", "PBEsol+U DFPT Γ-point phonons, permittivity and Born charges with their ground state (16 atoms, 90 k-points, further k-points of its own for the field's response, spin-polarised): 1.7 min on 16 vCPUs (Intel Xeon).", "Together these used 9.4 vCPU-hours."]}}